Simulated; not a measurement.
{"formula": "Ba8SrB6N12", "space_group": "Pm-3m", "property": "Bader charges", "method": {"name": "r²SCAN, with Bader's analysis of the density", "program": "our DFT code", "known_error": "In our tests on over 100 crystals, our DFT code's and VASP's mean charges of an element differed by 0.01 e in the median, and by about 0.3 e at most, in perchlorates, where our DFT code's match a calculation with all the electrons."}, "notes": ["A Bader charge is not an oxidation state: in a salt it's usually smaller, and in an alloy it also counts how the atoms share the space.", "Our own script averages the atoms' charges, and gives any maximum of the density on a bond between two like atoms of a non-metal or metalloid to those atoms.", "The remaining notes are on the crystal's structure and ground state.", "The gap in r²SCAN is typically 20 to 30% too narrow, by our tests."], "structure": {"cell": {"a": 7.973}, "sites": [["Ba", "8g", 0.2619, 0.2619, 0.2619], ["Sr", "1a", 0, 0, 0], ["B", "3c", 0, 0.5, 0.5], ["B", "3d", 0.5, 0, 0], ["N", "6e", 0.3306, 0, 0], ["N", "6f", 0.1681, 0.5, 0.5]], "relaxed_in": "r²SCAN", "starting_structure": "a calculated one from the Materials Project"}, "values": {"mean_charges_e": {"Ba": 1.51, "Sr": 1.56, "B": 2.08, "N": -2.17}, "mean_basin_volumes_Å3": {"Ba": 25.7, "Sr": 16.4, "B": 4.0, "N": 21.7}}, "ground_state": {"method": "r²SCAN", "program": "our DFT code", "energy_above_hull_meV_per_atom": 0, "magnetic_order": "none"}, "run_times": {"this_property": ["Our DFT code, r²SCAN single point with Bader charges (27 atoms, 5×5×5 k-mesh): 23 s on 4 vCPUs (AMD EPYC)."]}}